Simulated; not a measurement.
{"formula": "Mg2CdO3", "space_group": "P-3m1", "property": "surface energy and band edges", "of": {"face": "(1 0 -1 0)", "termination": "O (out of MgO), with Mg (out of MgO) at 0.89 Å and CdO at 1.78 Å beneath it as cut"}, "method": {"name": "r²SCAN on a slab, with HSE06 for the band edges that are marked so", "program": "our DFT code", "known_error": "In our tests on ten faces, ionisation energies were on average 0.4 eV off in HSE06 and 0.8 in r²SCAN, and up to 1.1 and 1.7 too low (MgO), and seven faces' affinities 0.3 and 0.4 eV off on average, and up to 0.9 and 1.2; the surface energy is untested."}, "notes": ["The band edges are the crystal's own, and leave out the face's states in the gap.", "The cut isn't flat, but goes round some atoms.", "The slab is bare and stoichiometric. A learned potential (PET-OMat) chose its cut and starting positions, from which r²SCAN relaxed it, with its middle held. A reconstruction may have been missed.", "The remaining notes are on the crystal's structure and ground state.", "The gap in r²SCAN is typically 20 to 30% too narrow, by our tests."], "values": {"surface_energy_J_per_m2": 1.88, "ionisation_energy_eV": 8.03, "electron_affinity_eV": 5.3, "ionisation_energy_hse06_eV": 8.8, "electron_affinity_hse06_eV": 5.16, "gap_at_face_eV": 1.24, "filled_surface_states_above_valence_top_eV": 1.49, "tensile_surface_stress_averaged_over_directions_N_per_m": 0.6, "outer_atoms_move_out_from_slab_middle_A": {"O": -0.22}}, "structure": {"cell": {"a": 3.08, "c": 7.702}, "sites": [["Mg", "2d", "1/3", "2/3", 0.344], ["Cd", "1a", 0, 0, 0], ["O", "1b", 0, 0, 0.5], ["O", "2d", "1/3", "2/3", 0.8055]], "relaxed_in": "r²SCAN", "starting_structure": "a calculated one from the Open Quantum Materials Database", "slab": {"atoms": 42, "thickness_A": 18.7, "surface_cell": {"a": 3.08, "b": 7.7, "gamma": 90.0}}}, "ground_state": {"method": "r²SCAN", "program": "our DFT code", "energy_above_hull_meV_per_atom": 53, "magnetic_order": "none"}, "repeats": [{"of": "a slab", "report": ["VASP repeated this slab, with its atoms where our DFT code left them. Its figures, with our DFT code's in brackets, are: surface energy 1.88 J/m² (1.88 J/m²); surface stress 0.7 N/m (0.6 N/m); ionisation energy 8.02 eV (8.03 eV); electron affinity 5.29 eV (5.30 eV); ionisation energy in HSE06 8.78 eV (8.80 eV); electron affinity in HSE06 5.14 eV (5.16 eV).", "Its runs were for 2 slabs together."]}], "notes_on_the_results": {"notes": ["The cut breaks 16.9 Cd–O (2.32 Å) and 16.9 Mg–O (2.12 to 2.15 Å) bonds per nm², for the two new faces together."]}, "run_times": {"this_property": ["The learned potential PET-OMat, first guess at the structure, which DFT may not use (6 atoms): 9 s on 4 vCPUs (Intel Xeon).", "The learned potential PET-OMat, screening and relaxations of candidate slabs, 3 runs (at most 128 atoms): from 40 s (1 face) to 3.3 min (13 faces) on 16 vCPUs (AMD EPYC), summing to 4.7 min.", "Our DFT code, r²SCAN relaxation in a fixed cell (30 atoms, 12 k-points, cell with vacuum, 4 steps): 36 s on 4 vCPUs (Intel Xeon Platinum 8488C).", "Our DFT code, r²SCAN single point, 2 runs: 5 s (6 atoms, 231 k-points) and 34 s (30 atoms, 21 k-points, cell with vacuum) on 4 vCPUs.", "Our DFT code, r²SCAN relaxation in a fixed cell, 7 runs (cell with vacuum): from 12 s (30 atoms, 18 k-points, 4 steps) to 39 s (84 atoms, 6 k-points, 5 steps) on 16 vCPUs (AMD EPYC), summing to 3.0 min.", "Our DFT code, r²SCAN single point, 9 runs (cell with vacuum): from 10 s (60 atoms, 4 k-points) to 48 s (84 atoms, 12 k-points) on 16 vCPUs, summing to 3.6 min.", "Our DFT code, r²SCAN single point, 5 runs: from 8 s (6 atoms, 189 k-points) to 21 s (30 atoms, 21 k-points, cell with vacuum) on 4 vCPUs (AMD EPYC), summing to 73 s.", "Our DFT code, r²SCAN single point with band energies, 4 runs (cell with vacuum): from 23 s (42 atoms, 21 k-points, bands at 28 k-points) to 90 s (84 atoms, 12 k-points, bands at 20 k-points) on 16 vCPUs (AMD EPYC), summing to 3.4 min.", "Our DFT code, r²SCAN single point with band energies (6 atoms, 144 k-points, bands at 1 k-point): 5 s on 4 vCPUs (AMD EPYC).", "Our DFT code, HSE06 single point with band energies (6 atoms, 144 k-points, bands at 3 k-points): 7 s on 16 vCPUs (AMD EPYC).", "Our DFT code, HSE06 single point, 4 runs (cell with vacuum): from 25 s (30 atoms, 8 k-points) to 56 s (60 atoms, 4 k-points) on 16 vCPUs (AMD EPYC), summing to 2.8 min.", "Together these used 4.9 vCPU-hours.", "These runs were for 4 cuts of its faces together."]}}